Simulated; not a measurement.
{"formula": "MgCd2Te3", "space_group": "Cc", "property": "point defect", "of": {"defect": "In on Cd's site", "site": ["Cd", "4a", 0.0007, 0.2493, 0.5018]}, "method": {"name": "DD-RSH-CAM supercell at one k-point, with the atoms held where r²SCAN+rVV10 left them after a search in PBEsol, and corrected for its size", "program": "VASP 6.6.1, with our DFT code for the band gap and the permittivities, and pydefect 0.10.1 for the correction", "known_error": "Seventeen donors' levels were 0.19 eV from measured ones on average, but the six deeper than 0.1 eV were 0.4 off and the worst 1.7."}, "notes": ["Charges from +1 to −1 were calculated, in a supercell of 48 atoms whose images lie 12.1 Å apart. There, at one mean-value k-point, away from Γ, VASP relaxed 13 defect structures with PBEsol, and then, with r²SCAN+rVV10, the best at each charge that the defect held. A relaxation stops, often at its first step in the second functional, once it is predicted to gain under 4 meV more in the first or 8 meV in the second, and that gain is counted. One that runs out of steps may have up to 50 meV left. The size correction (after Kumagai and Oba) uses a static permittivity of 9.1 to 9.2 by axis. Of two sites it is on the one that is lowest at a charge of +1, by 0.00 eV in PBEsol. Its other charges were started only there, and on another site its levels may differ.", "VASP then ran DD-RSH-CAM on four of the defect's structures and on the perfect cell, with the atoms held. Those are the states that were stable in r²SCAN or might become so, and the hybrid hasn't tested any other charge. The valence-band top is the perfect cell's highest level, moved by r²SCAN's step from its k-point to the true top, and the gap of 2.6 eV is DD-RSH-CAM's by our DFT code. These values leave out spin–orbit coupling, which narrows the ground state's gap by 0.26 eV. DD-RSH-CAM's share of exact exchange falls from 100% at short range to 16% at long range, which is the inverse of the crystal's electronic permittivity, and is half way between at 0.4 Å.", "The remaining notes are on the crystal's structure and ground state.", "The gap in r²SCAN+rVV10 is typically 20 to 30% too narrow, by our tests.", "With spin–orbit coupling a gap in r²SCAN+rVV10 is usually too narrow, so it needn't be nearer the real one than the gap without."], "caution": "Some of these results are doubtful; see the notes after them.", "structure": {"cell": {"a": 7.946, "b": 13.766, "c": 7.953, "beta": 109.47}, "sites": [["Mg", "4a", 0, 0.0829, 0], ["Cd", "4a", 0.0007, 0.2493, 0.5018], ["Cd", "4a", 0.0013, 0.4166, 0.0012], ["Te", "4a", 0.3715, 0.0836, 0.1244], ["Te", "4a", 0.3776, 0.2522, 0.6251], ["Te", "4a", 0.3784, 0.4189, 0.1291]], "relaxed_in": "r²SCAN+rVV10", "starting_structure": "a calculated one from the Alexandria database"}, "values": {"host_band_gap_eV": 2.63, "stable_charges": null, "transition_levels": [{"charges": "+1/-1", "above_valence_band_eV": null, "below_conduction_band_eV": null}]}, "ground_state": {"method": "r²SCAN+rVV10", "program": "our DFT code", "energy_above_hull_meV_per_atom": 2, "magnetic_order": "none"}, "notes_on_the_results": {"notes": ["As the Fermi level rises through the gap, the defect's charge seems to go from +1 to −1. (+1/−1) isn't settled: at a charge of 0, the study in r²SCAN, with self-interaction taken out, traps its electron, and the hybrid binds it less than that study does, and by under 0.6 eV if at all, on a structure from that study. Whatever that state's energy, the charges +1 and −1 cross 2.32 eV above the valence-band top and 0.31 eV below the conduction-band bottom, so the donor level is at least that deep. The charge of −1 may not be stable at all, since the state at a charge of 0 may lie lower.", "Counting from the valence-band top, the study from r²SCAN+rVV10's energies, in HSE06's gap of 2.1 eV, has (+1/0) at 1.78 eV; (0/−1) unsettled at 2.12 eV. That puts (+1/0) 0.37 eV below HSE06's conduction-band bottom. That study's energy at a charge of 0 isn't plain r²SCAN's, whose self-interaction tends to spread a carrier. The trapped electron's energy is taken from its orbital, as calculated in the same structure without that carrier. Not all of that study's levels are settled.", "At a charge of +1, it has 4 Te at 2.80 Å, where Cd had 4 Te at 2.82 Å. At a charge of −1, it has 3 Te at 3.04 Å, 1 Mg at 3.21 Å and 2 Cd at 3.29 Å, where Cd had 4 Te at 2.82 Å (of which 1 Te is now 4.38 Å away), and lies 2.0 Å off the site.", "With self-interaction taken out, the study in r²SCAN traps an electron 0.37 eV from the conduction-band bottom, at a charge of 0. Methods can differ by half an eV or more on such a carrier, even on one structure.", "These further numbers aren't settled. A state at a charge of 0 isn't counted, since a carrier is bound less than in r²SCAN with its self-interaction taken out. If it is counted, then by DD-RSH-CAM's own states, at +1, 0 and −1, the metastable (+1/0) lies 0.30 eV below the conduction-band bottom.", "At a charge of −1 it has moved so far that it is really an interstitial beside a vacancy. Only the nearest neighbours are listed, so longer bonds may be left out."]}, "run_times": {"this_property": ["Our DFT code, r²SCAN DFPT permittivity and Born charges with their ground state (12 atoms, 36 k-points, 180-point k-mesh for the density and further k-points of its own for the field's response): 9 s on one H100 GPU.", "Our DFT code, RPA@r²SCAN dielectric matrix at one q-point with its ground state (12 atoms, 1 k-point, 1,711 empty bands, 150 eV screening cutoff): 38 s on 16 vCPUs (Intel Xeon).", "Our DFT code, DD-RSH-CAM single point (12 atoms, 3×3×3 k-mesh): 93 s on 16 vCPUs (AMD EPYC).", "Our DFT code, r²SCAN single point, 2 runs (12 atoms): 16 s (3×3×3 k-mesh) and 43 s (96 k-points) on 4 vCPUs (Intel Xeon 6975P-C).", "Our DFT code, r²SCAN single point with band energies, 3 runs (12 atoms): from 18 s (3×3×3 k-mesh, bands at 5 k-points) to 40 s (3×3×3 k-mesh, bands at 80 k-points) on 4 vCPUs, summing to 88 s.", "Our DFT code, HSE06 single point (12 atoms, 3×3×3 k-mesh): 2.4 min on 16 vCPUs (AMD EPYC).", "Our DFT code, r²SCAN DFPT Γ-point phonons, permittivity and Born charges with their ground state (12 atoms, 36 k-points, 180-point k-mesh for the density and further k-points of its own for the field's response): 11 s on one H100 GPU.", "pydefect, finite-size charge corrections, 19 runs: 2 to 4 s each on 4 vCPUs (AMD EPYC), summing to 54 s.", "Its runs, timed or not, include those on the perfect crystal, and the semilocal search for the defect's structures."]}}